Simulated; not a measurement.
{"series": "ZrO2 with n Ge on cation sites, in a cell of 32 formula units, with the dopants in quasi-random arrangement 3, stress-free", "what_changes": "the number n", "about": "These values are gathered from the members' own records, and the series may have further members that aren't given here. A pair of members is compared in the methods that have both. The methods disagree on it if two put it in opposite orders, each by more than any stated margin, and it's otherwise too close to tell if one is within that margin. Signs are counted likewise. A percentage is null where the mean size is within the margin. Agreement between methods doesn't show that they're right.", "quantities": [{"quantity": "the monoclinic (P2₁/c) phase's energy over the polar phase's, in meV per formula unit", "methods_and_checks": ["DFT, from structures that the learned potential PET-MAD proposed. Each semilocal functional has its own relaxations, and any other method is a single point on those of r²SCAN+rVV10. The nearest checks against measurements follow, for r²SCAN+rVV10. The tetragonal phase's energy over the monoclinic's at 0 K, against the heats of that change in hot HfO2 and ZrO2: 28% too high on 2 values (mark 30%); the change is 98% off. This missed our marks. Whether the dopants with which one lab found a high remanent polarisation (Y, La, Sr, Ba, Nd, Sm and Er) favour polar over monoclinic HfO2, at 6.25%, more than those with a low one (Al, Ga, In, Mg, Co and Ni): 42 of 42 pairs go the right way. This met our marks. The order within either group wasn't tested. Which way HfO2's phases move with more Y, Sr, Ba, Mg or Ce, against experiment: 5 of 6 go the right way. This met our marks. The wrong one is Mg's."], "members": [{"member": "n = 0 (Zr32O64)", "r²SCAN+rVV10": -34.2, "r²SCAN": -50.4, "PBEsol": -52.7, "LDA": -39.5, "HSE06": -62.7, "RPA@r²SCAN": -39.3}, {"member": "n = 2 (Zr30Ge2O64)", "r²SCAN+rVV10": -23.5, "r²SCAN": -37.0, "PBEsol": -41.5, "LDA": -30.9, "HSE06": -48.6}, {"member": "n = 4 (Zr28Ge4O64)", "note": "No value, as the polar phase relaxed to a structure nearer to the tetragonal phase."}], "agreement": {"margin": 2.0, "all methods": {"on_each_member's_sign": {"agree": 2, "disagree": 0}, "on_each_pair's_order": {"agree": 1, "disagree": 0}}, "r²SCAN against r²SCAN+rVV10": {"on_each_member's_sign": {"agree": 2, "disagree": 0}, "on_each_pair's_order": {"agree": 1, "disagree": 0}, "mean_difference": -14.8, "mean_absolute_difference_as_percent_of_the_mean_size": 51.5, "mean_absolute_difference_in_changes_between_members_as_percent_of_their_mean_size": 25.2}, "PBEsol against r²SCAN+rVV10": {"on_each_member's_sign": {"agree": 2, "disagree": 0}, "on_each_pair's_order": {"agree": 1, "disagree": 0}, "mean_difference": -18.2, "mean_absolute_difference_as_percent_of_the_mean_size": 63.3, "mean_absolute_difference_in_changes_between_members_as_percent_of_their_mean_size": 4.7}, "LDA against r²SCAN+rVV10": {"on_each_member's_sign": {"agree": 2, "disagree": 0}, "on_each_pair's_order": {"agree": 1, "disagree": 0}, "mean_difference": -6.35, "mean_absolute_difference_as_percent_of_the_mean_size": 22.0, "mean_absolute_difference_in_changes_between_members_as_percent_of_their_mean_size": 19.6}, "HSE06 against r²SCAN+rVV10": {"on_each_member's_sign": {"agree": 2, "disagree": 0}, "on_each_pair's_order": {"agree": 1, "disagree": 0}, "mean_difference": -26.8, "mean_absolute_difference_as_percent_of_the_mean_size": 92.9, "mean_absolute_difference_in_changes_between_members_as_percent_of_their_mean_size": 31.8}}}, {"quantity": "the tetragonal (P4₂/nmc) phase's energy over the polar phase's, in meV per formula unit", "methods_and_checks": ["DFT, from structures that the learned potential PET-MAD proposed. Each semilocal functional has its own relaxations, and any other method is a single point on those of r²SCAN+rVV10. The nearest checks against measurements follow, for r²SCAN+rVV10. The tetragonal phase's energy over the monoclinic's at 0 K, against the heats of that change in hot HfO2 and ZrO2: 28% too high on 2 values (mark 30%); the change is 98% off. This missed our marks. Whether the dopants with which one lab found a high remanent polarisation (Y, La, Sr, Ba, Nd, Sm and Er) favour polar over monoclinic HfO2, at 6.25%, more than those with a low one (Al, Ga, In, Mg, Co and Ni): 42 of 42 pairs go the right way. This met our marks. The order within either group wasn't tested. Which way HfO2's phases move with more Y, Sr, Ba, Mg or Ce, against experiment: 5 of 6 go the right way. This met our marks. The wrong one is Mg's."], "members": [{"member": "n = 0 (Zr32O64)", "r²SCAN+rVV10": 26.8, "r²SCAN": 30.4, "PBEsol": 26.0, "LDA": 10.1, "HSE06": 31.7, "RPA@r²SCAN": 24.3}, {"member": "n = 2 (Zr30Ge2O64)", "r²SCAN+rVV10": -26.5, "r²SCAN": -22.0, "PBEsol": -20.8, "LDA": -38.0, "HSE06": -20.9}, {"member": "n = 4 (Zr28Ge4O64)", "note": "No value, as the polar phase relaxed to a structure nearer to the tetragonal phase."}], "agreement": {"margin": 2.0, "all methods": {"on_each_member's_sign": {"agree": 2, "disagree": 0}, "on_each_pair's_order": {"agree": 1, "disagree": 0}}, "r²SCAN against r²SCAN+rVV10": {"on_each_member's_sign": {"agree": 2, "disagree": 0}, "on_each_pair's_order": {"agree": 1, "disagree": 0}, "mean_difference": 4.05, "mean_absolute_difference_as_percent_of_the_mean_size": 15.2, "mean_absolute_difference_in_changes_between_members_as_percent_of_their_mean_size": 1.7}, "PBEsol against r²SCAN+rVV10": {"on_each_member's_sign": {"agree": 2, "disagree": 0}, "on_each_pair's_order": {"agree": 1, "disagree": 0}, "mean_difference": 2.45, "mean_absolute_difference_as_percent_of_the_mean_size": 12.2, "mean_absolute_difference_in_changes_between_members_as_percent_of_their_mean_size": 12.2}, "LDA against r²SCAN+rVV10": {"on_each_member's_sign": {"agree": 2, "disagree": 0}, "on_each_pair's_order": {"agree": 1, "disagree": 0}, "mean_difference": -14.1, "mean_absolute_difference_as_percent_of_the_mean_size": 52.9, "mean_absolute_difference_in_changes_between_members_as_percent_of_their_mean_size": 9.8}, "HSE06 against r²SCAN+rVV10": {"on_each_member's_sign": {"agree": 2, "disagree": 0}, "on_each_pair's_order": {"agree": 1, "disagree": 0}, "mean_difference": 5.25, "mean_absolute_difference_as_percent_of_the_mean_size": 19.7, "mean_absolute_difference_in_changes_between_members_as_percent_of_their_mean_size": 1.3}}}, {"quantity": "the polar phase's gap, in eV", "methods_and_checks": ["DFT, from structures that the learned potential PET-MAD proposed. Each semilocal functional has its own relaxations, and any other method is a single point on those of r²SCAN+rVV10. The gap counts a defect's level. The nearest checks against measurements follow. The HSE06 gap, against a film of Hf0.5Zr0.5O2: 6% too high on 1 value (mark 10%). This met our marks."], "members": [{"member": "n = 0 (Zr32O64)", "r²SCAN+rVV10": 4.4, "r²SCAN": 4.4, "PBEsol": 3.87, "LDA": 3.9, "HSE06": 5.52, "G₀W₀@r²SCAN": 5.76}, {"member": "n = 2 (Zr30Ge2O64)", "r²SCAN+rVV10": 4.28, "r²SCAN": 4.32, "PBEsol": 3.65, "LDA": 3.67, "HSE06": 5.41}, {"member": "n = 4 (Zr28Ge4O64)", "note": "No value, as the polar phase relaxed to a structure nearer to the tetragonal phase."}], "agreement": {"margin": 0.03, "all methods": {"on_each_member's_sign": {"agree": 2, "disagree": 0}, "on_each_pair's_order": {"agree": 1, "disagree": 0}}, "r²SCAN against r²SCAN+rVV10": {"on_each_member's_sign": {"agree": 2, "disagree": 0}, "on_each_pair's_order": {"agree": 1, "disagree": 0}, "mean_difference": 0.02, "mean_absolute_difference_as_percent_of_the_mean_size": 0.5, "mean_absolute_difference_in_changes_between_members_as_percent_of_their_mean_size": 33.3}, "PBEsol against r²SCAN+rVV10": {"on_each_member's_sign": {"agree": 2, "disagree": 0}, "on_each_pair's_order": {"agree": 1, "disagree": 0}, "mean_difference": -0.58, "mean_absolute_difference_as_percent_of_the_mean_size": 13.4, "mean_absolute_difference_in_changes_between_members_as_percent_of_their_mean_size": 83.3}, "LDA against r²SCAN+rVV10": {"on_each_member's_sign": {"agree": 2, "disagree": 0}, "on_each_pair's_order": {"agree": 1, "disagree": 0}, "mean_difference": -0.555, "mean_absolute_difference_as_percent_of_the_mean_size": 12.8, "mean_absolute_difference_in_changes_between_members_as_percent_of_their_mean_size": 91.7}, "HSE06 against r²SCAN+rVV10": {"on_each_member's_sign": {"agree": 2, "disagree": 0}, "on_each_pair's_order": {"agree": 1, "disagree": 0}, "mean_difference": 1.12, "mean_absolute_difference_as_percent_of_the_mean_size": 25.9, "mean_absolute_difference_in_changes_between_members_as_percent_of_their_mean_size": 8.3}}}, {"quantity": "the barrier to uniform reversal by the tetragonal structure, in meV per formula unit", "methods_and_checks": ["DFT, from structures that the learned potential PET-MAD proposed. Each semilocal functional has its own relaxations, and any other method is a single point on those of r²SCAN+rVV10. A barrier is its top over the starting state, so it leaves out the larger climb from any lower structure on the way. Barriers have no measured values. The nearest checks against measurements follow, for r²SCAN+rVV10. The steepest slope of a uniform reversal's energy against its polarisation, on the route where it's least, against the coercive fields along c of (111) HfO2 films with Ce, Y or Zr: 7.7 times as large on 5 values (mark 50%). This missed our marks. Films switch by nuclei and moving walls."], "members": [{"member": "n = 0 (Zr32O64)", "r²SCAN+rVV10": 42.2, "r²SCAN": 40.8, "PBEsol": 41.5, "LDA": 39.0, "HSE06": 41.1, "RPA@r²SCAN": 45.6}, {"member": "n = 2 (Zr30Ge2O64)", "note": "Its own record lists a doubt. In r²SCAN+rVV10 the band by the tetragonal structure passes through a structure 26 meV per formula unit below both polar states. The barrier that is given counts from the start, and the climb out of that structure is larger.", "r²SCAN+rVV10": 10.7, "r²SCAN": 9.0, "PBEsol": 12.9, "LDA": 12.8, "HSE06": 8.6}, {"member": "n = 4 (Zr28Ge4O64)", "note": "No value, as the polar phase relaxed to a structure nearer to the tetragonal phase."}], "agreement": {"margin": 2.0, "all methods": {"on_each_member's_sign": {"agree": 2, "disagree": 0}, "on_each_pair's_order": {"agree": 1, "disagree": 0}}, "r²SCAN against r²SCAN+rVV10": {"on_each_member's_sign": {"agree": 2, "disagree": 0}, "on_each_pair's_order": {"agree": 1, "disagree": 0}, "mean_difference": -1.55, "mean_absolute_difference_as_percent_of_the_mean_size": 5.9, "mean_absolute_difference_in_changes_between_members_as_percent_of_their_mean_size": 1.0}, "PBEsol against r²SCAN+rVV10": {"on_each_member's_sign": {"agree": 2, "disagree": 0}, "on_each_pair's_order": {"agree": 1, "disagree": 0}, "mean_difference": 0.75, "mean_absolute_difference_as_percent_of_the_mean_size": 5.5, "mean_absolute_difference_in_changes_between_members_as_percent_of_their_mean_size": 9.2}, "LDA against r²SCAN+rVV10": {"on_each_member's_sign": {"agree": 2, "disagree": 0}, "on_each_pair's_order": {"agree": 1, "disagree": 0}, "mean_difference": -0.55, "mean_absolute_difference_as_percent_of_the_mean_size": 10.0, "mean_absolute_difference_in_changes_between_members_as_percent_of_their_mean_size": 16.8}, "HSE06 against r²SCAN+rVV10": {"on_each_member's_sign": {"agree": 2, "disagree": 0}, "on_each_pair's_order": {"agree": 1, "disagree": 0}, "mean_difference": -1.6, "mean_absolute_difference_as_percent_of_the_mean_size": 6.0, "mean_absolute_difference_in_changes_between_members_as_percent_of_their_mean_size": 3.2}}}, {"quantity": "the barrier to uniform reversal across the cation planes, in meV per formula unit", "methods_and_checks": ["DFT, from structures that the learned potential PET-MAD proposed. Each semilocal functional has its own relaxations, and any other method is a single point on those of r²SCAN+rVV10. A barrier is its top over the starting state, so it leaves out the larger climb from any lower structure on the way. Barriers have no measured values. The nearest checks against measurements follow, for r²SCAN+rVV10. The steepest slope of a uniform reversal's energy against its polarisation, on the route where it's least, against the coercive fields along c of (111) HfO2 films with Ce, Y or Zr: 7.7 times as large on 5 values (mark 50%). This missed our marks. Films switch by nuclei and moving walls."], "members": [{"member": "n = 0 (Zr32O64)", "r²SCAN+rVV10": 129.1, "r²SCAN": 142.4, "PBEsol": 134.8, "LDA": 130.7, "HSE06": 163.8, "RPA@r²SCAN": 144.0}, {"member": "n = 2 (Zr30Ge2O64)", "r²SCAN+rVV10": 131.4, "r²SCAN": 148.7, "PBEsol": 133.5, "LDA": 125.2, "HSE06": 171.3}, {"member": "n = 4 (Zr28Ge4O64)", "note": "No value, as the polar phase relaxed to a structure nearer to the tetragonal phase."}], "agreement": {"margin": 2.0, "all methods": {"on_each_member's_sign": {"agree": 2, "disagree": 0}, "on_each_pair's_order": {"agree": 0, "disagree": 1}}, "r²SCAN against r²SCAN+rVV10": {"on_each_member's_sign": {"agree": 2, "disagree": 0}, "on_each_pair's_order": {"agree": 1, "disagree": 0}, "mean_difference": 15.3, "mean_absolute_difference_as_percent_of_the_mean_size": 11.7, "mean_absolute_difference_in_changes_between_members_as_percent_of_their_mean_size": 173.9}, "PBEsol against r²SCAN+rVV10": {"on_each_member's_sign": {"agree": 2, "disagree": 0}, "on_each_pair's_order": {"agree": 0, "disagree": 0, "too_close_to_tell": 1}, "mean_difference": 3.9, "mean_absolute_difference_as_percent_of_the_mean_size": 3.0, "mean_absolute_difference_in_changes_between_members_as_percent_of_their_mean_size": 156.5}, "LDA against r²SCAN+rVV10": {"on_each_member's_sign": {"agree": 2, "disagree": 0}, "on_each_pair's_order": {"agree": 0, "disagree": 1}, "mean_difference": -2.3, "mean_absolute_difference_as_percent_of_the_mean_size": 3.0, "mean_absolute_difference_in_changes_between_members_as_percent_of_their_mean_size": 339.1}, "HSE06 against r²SCAN+rVV10": {"on_each_member's_sign": {"agree": 2, "disagree": 0}, "on_each_pair's_order": {"agree": 1, "disagree": 0}, "mean_difference": 37.3, "mean_absolute_difference_as_percent_of_the_mean_size": 28.6, "mean_absolute_difference_in_changes_between_members_as_percent_of_their_mean_size": 226.1}}}, {"quantity": "the barrier on the lowest free path found, in meV per formula unit", "methods_and_checks": ["DFT, from structures that the learned potential PET-MAD proposed. Each semilocal functional has its own relaxations, and any other method is a single point on those of r²SCAN+rVV10. A barrier is its top over the starting state, so it leaves out the larger climb from any lower structure on the way. On a free path the rows of atoms needn't reverse in step, so its barrier depends on the cell's size. The main method is r²SCAN+rVV10. The other methods have only the saddle that is highest in the main one. Barriers have no measured values. The nearest checks against measurements follow, for r²SCAN+rVV10. The steepest slope of a uniform reversal's energy against its polarisation, on the route where it's least, against the coercive fields along c of (111) HfO2 films with Ce, Y or Zr: 7.7 times as large on 5 values (mark 50%). This missed our marks. Films switch by nuclei and moving walls."], "members": [{"member": "n = 0 (Zr32O64)", "note": "Its rows are in step at its top.", "r²SCAN+rVV10": 42.2, "r²SCAN": 40.8, "PBEsol": 41.6, "LDA": 38.3, "HSE06": 40.9}, {"member": "n = 2 (Zr30Ge2O64)", "note": "Its own record lists a doubt. In PET-MAD the free path passes through a structure 19 meV per formula unit below both polar states. The barrier that is given counts from the start, and the climb out of that structure is larger. On the free path HSE06 has only a point at the r²SCAN+rVV10 top, and is much lower there. Its own top may lie elsewhere on that path and be higher.", "r²SCAN+rVV10": 6.2, "r²SCAN": 4.8, "PBEsol": 8.7, "LDA": 8.3, "HSE06": 3.8}, {"member": "n = 4 (Zr28Ge4O64)", "note": "No value, as the polar phase relaxed to a structure nearer to the tetragonal phase."}], "agreement": {"margin": 2.0, "all methods": {"on_each_member's_sign": {"agree": 2, "disagree": 0}, "on_each_pair's_order": {"agree": 1, "disagree": 0}}, "r²SCAN against r²SCAN+rVV10": {"on_each_member's_sign": {"agree": 2, "disagree": 0}, "on_each_pair's_order": {"agree": 1, "disagree": 0}, "mean_difference": -1.4, "mean_absolute_difference_as_percent_of_the_mean_size": 5.8, "mean_absolute_difference_in_changes_between_members_as_percent_of_their_mean_size": 0.0}, "PBEsol against r²SCAN+rVV10": {"on_each_member's_sign": {"agree": 2, "disagree": 0}, "on_each_pair's_order": {"agree": 1, "disagree": 0}, "mean_difference": 0.95, "mean_absolute_difference_as_percent_of_the_mean_size": 6.4, "mean_absolute_difference_in_changes_between_members_as_percent_of_their_mean_size": 8.6}, "LDA against r²SCAN+rVV10": {"on_each_member's_sign": {"agree": 2, "disagree": 0}, "on_each_pair's_order": {"agree": 1, "disagree": 0}, "mean_difference": -0.9, "mean_absolute_difference_as_percent_of_the_mean_size": 12.4, "mean_absolute_difference_in_changes_between_members_as_percent_of_their_mean_size": 16.7}, "HSE06 against r²SCAN+rVV10": {"on_each_member's_sign": {"agree": 2, "disagree": 0}, "on_each_pair's_order": {"agree": 1, "disagree": 0}, "mean_difference": -1.85, "mean_absolute_difference_as_percent_of_the_mean_size": 7.6, "mean_absolute_difference_in_changes_between_members_as_percent_of_their_mean_size": 3.1}}}, {"quantity": "the polarisation that reverses by the tetragonal structure, in μC/cm²", "methods_and_checks": ["DFT, from structures that the learned potential PET-MAD proposed. Each semilocal functional has its own relaxations, and any other method is a single point on those of r²SCAN+rVV10. The nearest checks against measurements follow, for r²SCAN+rVV10. The polarisation by the tetragonal route, against spontaneous ones inferred from Y-doped HfO2 films: 12% off on 3 values (mark 20%). This met our marks. That polarisation, against √3 times the remanent one of (111) HfO2 films with Ce, Y or Zr: 2.1 times as large on 5 values (mark 20%); the changes are 46% off; 2 of 2 go the right way. This missed our marks. A remanent value counts only the part of a film that is polar and switches."], "members": [{"member": "n = 0 (Zr32O64)", "r²SCAN+rVV10": 53.7, "r²SCAN": 51.7, "PBEsol": 54.5, "LDA": 56.4}, {"member": "n = 2 (Zr30Ge2O64)", "r²SCAN+rVV10": 44.7, "r²SCAN": 42.1, "PBEsol": 46.0, "LDA": 48.5}, {"member": "n = 4 (Zr28Ge4O64)", "note": "No value, as the polar phase relaxed to a structure nearer to the tetragonal phase."}], "agreement": {"margin": 0.3, "all methods": {"on_each_member's_sign": {"agree": 2, "disagree": 0}, "on_each_pair's_order": {"agree": 1, "disagree": 0}}, "r²SCAN against r²SCAN+rVV10": {"on_each_member's_sign": {"agree": 2, "disagree": 0}, "on_each_pair's_order": {"agree": 1, "disagree": 0}, "mean_difference": -2.3, "mean_absolute_difference_as_percent_of_the_mean_size": 4.7, "mean_absolute_difference_in_changes_between_members_as_percent_of_their_mean_size": 6.7}, "PBEsol against r²SCAN+rVV10": {"on_each_member's_sign": {"agree": 2, "disagree": 0}, "on_each_pair's_order": {"agree": 1, "disagree": 0}, "mean_difference": 1.05, "mean_absolute_difference_as_percent_of_the_mean_size": 2.1, "mean_absolute_difference_in_changes_between_members_as_percent_of_their_mean_size": 5.6}, "LDA against r²SCAN+rVV10": {"on_each_member's_sign": {"agree": 2, "disagree": 0}, "on_each_pair's_order": {"agree": 1, "disagree": 0}, "mean_difference": 3.25, "mean_absolute_difference_as_percent_of_the_mean_size": 6.6, "mean_absolute_difference_in_changes_between_members_as_percent_of_their_mean_size": 12.2}}}, {"quantity": "the polarisation that reverses across the cation planes, in μC/cm²", "methods_and_checks": ["DFT, from structures that the learned potential PET-MAD proposed. Each semilocal functional has its own relaxations, and any other method is a single point on those of r²SCAN+rVV10. The nearest checks against measurements follow, for r²SCAN+rVV10. The polarisation by the tetragonal route, against spontaneous ones inferred from Y-doped HfO2 films: 12% off on 3 values (mark 20%). This met our marks. That polarisation, against √3 times the remanent one of (111) HfO2 films with Ce, Y or Zr: 2.1 times as large on 5 values (mark 20%); the changes are 46% off; 2 of 2 go the right way. This missed our marks. A remanent value counts only the part of a film that is polar and switches."], "members": [{"member": "n = 0 (Zr32O64)", "r²SCAN+rVV10": 66.5, "r²SCAN": 67.8, "PBEsol": 66.2, "LDA": 66.1}, {"member": "n = 2 (Zr30Ge2O64)", "r²SCAN+rVV10": 76.4, "r²SCAN": 78.6, "PBEsol": 75.3, "LDA": 74.7}, {"member": "n = 4 (Zr28Ge4O64)", "note": "No value, as the polar phase relaxed to a structure nearer to the tetragonal phase."}], "agreement": {"margin": 0.3, "all methods": {"on_each_member's_sign": {"agree": 2, "disagree": 0}, "on_each_pair's_order": {"agree": 1, "disagree": 0}}, "r²SCAN against r²SCAN+rVV10": {"on_each_member's_sign": {"agree": 2, "disagree": 0}, "on_each_pair's_order": {"agree": 1, "disagree": 0}, "mean_difference": 1.75, "mean_absolute_difference_as_percent_of_the_mean_size": 2.4, "mean_absolute_difference_in_changes_between_members_as_percent_of_their_mean_size": 9.1}, "PBEsol against r²SCAN+rVV10": {"on_each_member's_sign": {"agree": 2, "disagree": 0}, "on_each_pair's_order": {"agree": 1, "disagree": 0}, "mean_difference": -0.7, "mean_absolute_difference_as_percent_of_the_mean_size": 1.0, "mean_absolute_difference_in_changes_between_members_as_percent_of_their_mean_size": 8.1}, "LDA against r²SCAN+rVV10": {"on_each_member's_sign": {"agree": 2, "disagree": 0}, "on_each_pair's_order": {"agree": 1, "disagree": 0}, "mean_difference": -1.05, "mean_absolute_difference_as_percent_of_the_mean_size": 1.5, "mean_absolute_difference_in_changes_between_members_as_percent_of_their_mean_size": 13.1}}}]}